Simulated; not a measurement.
{"formula": "PbVO3Cl", "space_group": "Pnma", "property": "band gap under pressure", "method": {"name": "r²SCAN+rVV10, from cells of slightly less and more volume with the shape and atoms relaxed, at 0 K", "program": "dft", "known_error": "In our tests of r²SCAN on nine mostly stiff crystals without moments, the gap's dE/d ln V was on average 1.0 eV from the measured one and its dE/dP 7 meV per GPa, though a soft crystal's error per GPa can be many times that."}, "notes": ["Its molecules, chains or layers are only weakly bound to one another, so the modulus, and any slope per GPa, is rough.", "The slopes leave out spin–orbit coupling, which can change them.", "The remaining notes are on the crystal's structure and ground state.", "In our tests on thirteen oxides of pentavalent V, the gap in r²SCAN was from 13% narrower than the measured one to 30% wider, and more often wider."], "caution": "Some of these results are doubtful; see the notes after them.", "values": {"gap_slope_with_pressure_meV_per_GPa": null, "gap_slope_with_log_volume_eV": null, "least_direct_gap_slope_with_log_volume_eV": null, "hydrostatic_bulk_modulus_GPa": 47.4}, "structure": {"cell": {"a": 10.026, "b": 5.247, "c": 7.093}, "sites": [["Pb", "4c", 0.1743, 0.25, 0.1051], ["V", "4c", 0.0287, 0.25, 0.5684], ["O", "4c", 0.1404, 0.25, 0.7313], ["O", "8d", 0.0894, 0.0061, 0.3875], ["Cl", "4c", 0.3951, 0.25, 0.4461]], "relaxed_in": "r²SCAN+rVV10", "starting_structure": "a measured one from the Crystallography Open Database"}, "ground_state": {"method": "r²SCAN+rVV10", "program": "dft", "energy_above_hull_meV_per_atom": 0, "band_gap_eV": 2.29, "band_gap_with_spin_orbit_eV": 2.26, "magnetic_order": "none"}, "notes_on_the_results": {"notes": ["With 2% less and more volume (steps of 0.02 in ln V), and the shape and atoms relaxed, the pressure changes by +1.05 and −0.85 GPa, which is a bulk modulus of 47.4 GPa. Each 1% of volume changes a by 0.44%, b by 0.18% and c by 0.38%.", "The r²SCAN+rVV10 gap changes by −80 meV when squeezed and by +67 meV when stretched. Those make no single slope. The squeezed side alone gives a dE/d ln V of 3.99 eV and the stretched side 3.33, and neither counts as a result.", "The least direct gap changes by −83 meV when squeezed and by +68 meV when stretched. Those make no single slope. The squeezed side alone gives a dE/d ln V of 4.17 eV and the stretched side 3.42, and neither counts as a result."]}, "run_times": {"this_property": ["r²SCAN+rVV10 relaxation in a fixed cell, 8 runs (24 atoms, 108 k-points): from 13 s (1 step) to 50 s (6 steps) on 16 vCPUs, summing to 3.5 min.", "r²SCAN+rVV10 single point with band energies, 3 runs (24 atoms, 36 k-points, bands at 30 k-points): 9 to 10 s each on 16 vCPUs (AMD EPYC), summing to 28 s.", "Together these used 63 vCPU-minutes."]}}